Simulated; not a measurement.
{"formula": "MnRe2O8", "space_group": "C2/m", "property": "refractive index and optical absorption", "method": {"name": "r²SCAN+U+rVV10 by independent particles, moved to HSE06's gap, without excitons, local fields, phonons or spin–orbit coupling", "program": "dft", "known_error": "We have no test on magnets, and in our tests on 54 other crystals with direct gaps over 1.2 eV, it missed the refractive index measured below the gap by 3% on average."}, "notes": ["In a magnet one shift for all transitions is crude, and those within an ion's own shell, which colour many such crystals, are missing. Local fields would lower the index and the absorption most for light polarised perpendicular to its layers. In our tests on four layered semiconductors, that index less the one within the layers was 0.2 to 0.6 too high, so a large birefringence may be half the real one, and a small one many times too small or of the wrong sign. If p, d or f levels of Re form a band edge, spin–orbit coupling mixes them, which can brighten a weak or forbidden transition, though not one that parity forbids, and can shrink the spread between polarisations.", "The onsets share the error of HSE06's gap. In our tests on 44 magnetic insulators of 3d metals, HSE06 missed the measured gap, mostly an edge of absorption, by 0.7 eV on average, and was usually too wide.", "The remaining notes are on the crystal's structure and ground state.", "In our tests on oxides, the gap in r²SCAN with a U missed measured ones by 0.5 eV on average, and was about as often too wide as too narrow.", "r²SCAN+U+rVV10 can choose the wrong magnetic order, or give one to a crystal that really has none."], "structure": {"cell": {"a": 9.954, "b": 5.946, "c": 5.4, "beta": 92.5}, "sites": [["Mn", "2a", 0, 0, 0], ["Re", "4i", 0.3304, 0, 0.3092], ["O", "4i", 0.1561, 0, 0.2853], ["O", "4i", 0.3743, 0, 0.6193], ["O", "8j", 0.1123, 0.2569, 0.8289]], "relaxed_in": "r²SCAN+U+rVV10 (U = 1.7 eV on Mn)", "starting_structure": "a calculated one from the Materials Project"}, "values": {"refractive_index_at_long_wavelengths": 2.05, "electronic_permittivity": 4.2, "refractive_index_at_589_nm": 2.12, "refractive_index_at_589_nm_by_polarisation": {"at 27° from c": 2.08, "along b": 2.12, "at 29° from a": 2.15}, "birefringence_at_long_wavelengths": 0.054, "birefringence_at_589_nm": 0.071, "abbe_number": 22, "onset_of_direct_absorption_at_1_per_μm_eV": 3.86, "onset_above_band_gap_eV": 0.15, "onset_of_direct_absorption_at_10_per_μm_eV": 4.07, "direct_absorption_at_589_nm_per_μm": 0, "efficiency_of_an_ideal_solar_cell_0.5_μm_thick_by_direct_absorption_percent": 0.2}, "ground_state": {"method": "r²SCAN+U+rVV10", "program": "dft", "energy_above_hull_meV_per_atom": 0, "magnetic_order": "antiferromagnetic"}, "notes_on_the_results": {"notes": ["Every transition is moved up by 0.94 eV, which makes the least direct gap 3.71 eV, as in HSE06. That is also its band gap.", "The transition across r²SCAN+U+rVV10's least direct gap is forbidden or nearly so: its Kane energy 2|p|²/m is under 0.01 eV. The first transition at that point whose mean Kane energy is 1 eV or more lies 2.14 eV higher.", "Some polarisation reaches 1 per μm at 3.85 eV, and at 4.09 eV all of them do, a spread of 0.24 eV. The first polarisation lies at 19° from a and the last at 16° from c, 90° apart.", "Up to 11 eV, the mean ε₂, smoothed, has peaks of 1.5 at 4.2 eV and 9.1 at 6.1 eV.", "The remaining notes are on the crystal's structure and ground state.", "The crystal's relaxation began in space group P-3 with 11 atoms in the primitive cell, and didn't keep that symmetry.", "An estimate puts this formula's other structure higher. It rests on a stored DFT result in the DFT code's r²SCAN+U+rVV10."]}, "run_times": {"this_property": ["HSE06 single point with band energies (22 atoms, 30 k-points, bands at 5 k-points, spin-polarised): 67 s on 16 vCPUs (AMD EPYC).", "r²SCAN+U+rVV10 single point with independent-particle optics, 2 runs (22 atoms, 192 k-points, spin-polarised): 63 s (1 k-point for the optics, 66 empty bands) and 21 min (98 empty bands) on 16 vCPUs (AMD EPYC).", "Together these used 6.1 vCPU-hours."]}}